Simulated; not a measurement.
{"formula": "PrAs2", "space_group": "P2_1/c", "property": "Bader charges", "method": {"name": "r²SCAN, with Bader's analysis of the density", "program": "our DFT code", "known_error": "In our tests on ten compounds of lanthanides with 4f in the core, our DFT code's charge on the lanthanide was 0.03 to 0.08 e higher than VASP's, and no other element's differed by more."}, "notes": ["Sites are numbered by element in the order of the structure's list, and are given only where an element's atoms differ by 0.05 e or more.", "A Bader charge is not an oxidation state: in a salt it's usually smaller, and in an alloy it also counts how the atoms share the space.", "Our own script averages the atoms' charges, and gives any maximum of the density on a bond between two like atoms of a non-metal or metalloid to those atoms.", "The remaining notes are on the crystal's structure and ground state.", "Pr is calculated as trivalent, with its 4f electrons held in the core, so their moment and levels are left out. Its PAW file is pslibrary's, regenerated with an added f projector that was set by agreement with VASP."], "caution": "The crystal's structure or ground state is in some doubt; see the notes after the results.", "structure": {"cell": {"a": 4.181, "b": 6.936, "c": 10.625, "beta": 106.41}, "sites": [["Pr", "4e", 0.0872, 0.1889, 0.3584], ["As", "4e", 0.2808, 0.6229, 0.4516], ["As", "4e", 0.4638, 0.146, 0.6682]], "relaxed_in": "r²SCAN", "starting_structure": "a calculated one from the Materials Project"}, "values": {"mean_charges_e": {"Pr": 1.66, "As": -0.83}, "charges_of_unlike_sites_e": {"As1": -0.6, "As2": -1.06}, "mean_basin_volumes_Å3": {"Pr": 20.8, "As": 26.5}}, "ground_state": {"method": "r²SCAN", "program": "our DFT code", "energy_above_hull_meV_per_atom": 15, "magnetic_order_without_4f_moments": "none"}, "notes_on_the_results": {"notes": ["The remaining notes are on the crystal's structure and ground state.", "Learned potentials relaxed some other structures of this formula and put them higher, and DFT didn't calculate them, so one may still be lower.", "In r²SCAN, a gap as narrow as this crystal's is often half the real one, or less."]}, "run_times": {"this_property": ["Our DFT code, r²SCAN single point with Bader charges (12 atoms, 144 k-points): 37 s on 4 vCPUs (AMD EPYC)."]}}